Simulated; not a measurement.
{"formula": "SrCa4P8", "space_group": "C2/m", "property": "point defect", "of": {"defect": "P vacancy", "site": ["P", "4i", 0.4486, 0, 0.3386]}, "method": {"name": "HSE06 supercell at one k-point, with the atoms held where r²SCAN left them after a search in PBEsol, and corrected for its size", "program": "VASP 6.6.1, with our DFT code for the band gap and the permittivities, and pydefect 0.10.1 for the correction"}, "notes": ["A shallow level's depth isn't the hybrid's own, since the model takes its mass and permittivity from the study in r²SCAN.", "The remaining notes are on the crystal's structure and ground state.", "The gap in r²SCAN is typically 20 to 30% too narrow, by our tests."], "values": {"host_band_gap_eV": 1.87, "stable_charges": [1, 0], "transition_levels": [{"charges": "+1/0", "above_valence_band_eV": 1.84, "below_conduction_band_eV": 0.03, "kind": "shallow donor"}]}, "structure": {"cell": {"a": 6.993, "b": 11.929, "c": 7.545, "beta": 107.18}, "sites": [["Sr", "2a", 0, 0, 0], ["Ca", "4g", 0, 0.3262, 0], ["Ca", "4h", 0, 0.1645, 0.5], ["P", "4i", 0.2805, 0, 0.7425], ["P", "4i", 0.4486, 0, 0.3386], ["P", "8j", 0.2221, 0.3453, 0.7332]], "relaxed_in": "r²SCAN", "starting_structure": "a calculated one, made by putting other elements into a structure from the Materials Project or the Crystallography Open Database and relaxing it with the learned potential PET-OMat"}, "ground_state": {"method": "r²SCAN", "program": "our DFT code", "energy_above_hull_meV_per_atom": 7, "magnetic_order": "none"}, "notes_on_the_results": {"notes": ["Charges from +3 to −1 were calculated, in a supercell of 52 atoms whose images lie 11.0 Å apart. There, at one mean-value k-point, away from Γ, VASP relaxed 20 defect structures with PBEsol, and then, with r²SCAN, the best at each charge that the defect held. A relaxation stops, often at its first step in the second functional, once it is predicted to gain under 4 meV more in the first or 8 meV in the second, and that gain is counted. One that runs out of steps may have up to 50 meV left. The size correction (after Kumagai and Oba) uses a static permittivity of 14.0 to 15.9 by axis. Of three sites it is on the one that is lowest at a charge of +1, by 0.01 and 0.08 eV in PBEsol. Its other charges were started only there, and on another site its levels may differ.", "VASP then ran HSE06 on five of the defect's structures and on the perfect cell, with the atoms held. Those are the states that were stable in r²SCAN or might become so, and the hybrid hasn't tested any other charge. The valence-band top is the perfect cell's highest level, moved by r²SCAN's step from its k-point to the true top, and the gap of 1.9 eV is HSE06's by our DFT code.", "As the Fermi level rises through the gap, the defect's charge goes from +1 to 0. (+1/0) is shallow: no deeper state of its electron was found, and a hydrogen-like model with a calculated band mass of 0.54 free-electron masses binds it by roughly 0.032 eV. No negative state was found to be stable in the gap (though the crossing (+1/−1) lies only 0.06 eV inside the conduction band).", "Counting from the valence-band top, the study from r²SCAN's energies, in the same gap, has (+1/0) shallow, about 0.032 eV from the conduction-band bottom by a hydrogen-like model.", "At a charge of +1, one P atom nearby moves 2.0 Å, into the empty site (so that the vacancy is then on that atom's site), and then has 3 P at 2.20 to 2.33 Å.", "At a charge of +1 the vacancy has moved from the site that is named to a neighbouring one, which may be of another kind. Only the nearest neighbours are listed, so longer bonds may be left out."], "on_the_method": {"known_error": "This sort of defect wasn't checked systematically, but donors' levels deeper than 0.1 eV were 0.3 eV from measured ones on average, and anion vacancies' 0.5 eV."}}, "run_times": {"this_property": ["Our DFT code, r²SCAN single point (13 atoms, 32 k-points): 6 s on 4 vCPUs (AMD EPYC).", "Our DFT code, HSE06 single point with band energies (13 atoms, 63 k-points, bands at 6 k-points): 4.2 min on 16 vCPUs (AMD EPYC).", "Our DFT code, r²SCAN single point with band energies (13 atoms, 63 k-points, bands at 4 k-points): 9 s on 4 vCPUs (AMD EPYC).", "Our DFT code, r²SCAN DFPT Γ-point phonons, permittivity and Born charges with their ground state (13 atoms, 84 k-points, further k-points of its own for the field's response): 66 s on 16 vCPUs (AMD EPYC).", "pydefect, finite-size charge corrections, 24 runs: 2 to 4 s each on 4 vCPUs, summing to 59 s.", "Its runs, timed or not, include those on the perfect crystal, and the semilocal search for the defect's structures."]}}